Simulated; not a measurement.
{"subject": "A step of wet etching: the Hf–O bond of Hf(OSiH₃)₂(OH)–OSiH₃, attacked in water by H₂O₂, keeping its O–O bond, with 3 further water molecules", "context": "The cluster is a free molecule that stands for one site of a silicate of Hf, with no lattice to hold it. A metal starts with at most four neighbours here, fewer than it has in many solids, and so may react far more easily than its film. Its levels include its uptake of water, which is taken to be fast, so they aren't like for like with a nonmetal's. It can take up only the case's own few waters, which it shares with any second metal, so it may still have too few. The etchant is met in peroxide baths. Clusters and etchants are crossed systematically, so this needn't be a workable etch, and one step's rate isn't a film's etch rate.", "cluster_smiles": "[OH][Hf:1]([O][SiH3])([O][SiH3])[O:2][SiH3]", "etchant_smiles": "[OH:3]O", "numbered_atoms": "1 is the centre, 2 leaves it, and 3 or an atom like it attacks. Protons on N, O, S and halogens are free to move, so the names are of the starting forms.", "total_charge": 0, "method": {"search": "A learned potential (OrbMol-v2), with a correction for the solvent that we fitted to DFT, searched at random for the complexes, intermediates and saddles, with protons passing directly or by way of the other molecules. It kept only paths on which the named etchant breaks the named bond, though a water may bind the centre too, and which leave the cluster's other bonds whole. So an attack by another of the molecules, on another bond or on a capping group may be faster. It also left out structures with a further bridge to a metal, which can be much lower. Most of that search ran on a quicker network that we taught to copy the potential, which then refined the lowest. A second search tried more of the waters on each metal, and other ways of sharing them and their protons, at the minima and saddles of the likelier paths, and a third did so again at those that then seemed to decide the barrier. DFT converged those that seemed clearly lower, and ωB97M-V chose among them. B3LYP-D4 binds each of a metal's ligands about 10 kJ/mol more weakly than ωB97M-V. That, and its liking for H₃O⁺, were then allowed for in choosing those forms, the paths and the side wells. All structures are closed shells, so no path by way of radicals, or of the solid's own electrons and holes, was searched.", "structures_and_vibrations": "B3LYP-D4 in PySCF, in a C-PCM continuum of water with SMD's radii (but at least 2 Å for metals), then converged the lowest candidates, followed each saddle downhill to both its ends by relaxations in short steps, and gave the vibrations, by differences of its forces. Its basis is def2-SVP on H to F, and def2-TZVP on heavier atoms without the main groups' f functions, with diffuse functions on N, chalcogens and halogens. Every structure, vibration and energy here is from DFT or beyond. ", "energies": "Final energies are single points by PySCF, in the def2-TZVPD basis with density fitting, in SMD's continuum of water at 25 °C, with SMD18's radii for Br and I and at least 2 Å for each metal. Elements past Kr have def2's scalar-relativistic core potentials, and there is no other relativity, no spin–orbit coupling and no counterpoise correction. The second continuum is C-PCM, with 1.2 times the van der Waals radii (1.32 Å for H, and at least 2.4 Å for metals) and no surface tensions. The values in a vacuum are on the same structures. There most ions with two or more negative charges don't bind their last electrons, which only the basis holds in. CCSD(T) is a composite estimate of its basis limit in a vacuum, with ωB97M-V's solvation energy added: Hartree–Fock in quadruple zeta, MP2's correlation extrapolated from triple and quadruple zeta (both by PySCF), and Psi4's DLPNO-CCSD(T) less its local MP2 in triple zeta, with its normal cut-offs, but for a tight one on pairs and looser ones on triples. The bases are jun-cc-pV(n+d)Z for H, B to F and Al to Cl, cc-pwCVnZ for the d block, and aug-cc-pwCVnZ less its highest diffuse shell for the heavier p block, with core potentials from Cu on. The d block's outer cores and the heavier p block's d shells are correlated, and other cores are frozen. On 14 small reactions of ours, the local approximation was 0.014 eV (0.6% of their mean size) from canonical CCSD(T) on average, and at most 0.04 eV (3%), and bound every complex a little too weakly.", "charges_and_bond_orders": "Charges, Wiberg's bond orders (both in intrinsic atomic orbitals) and frontier levels are ωB97M-V's in SMD. Atoms are numbered by their lines in that point's own structure, and angles are in degrees.", "free_energies": "A free energy adds to each method's energy the zero-point and thermal terms of a rigid rotor and harmonic oscillator, with Grimme's free-rotor entropy for soft modes, at 1 mol/L. Each state is the lowest arrangement that was found for it, with no symmetry number or entropy of conformers, so values are for one bond. Changes of conformer and of hydrogen bonds, the moves of protons away from an intermediate's centre or within the reactants' and products' complexes, and a metal's uptake of water are all taken to be fast.", "barriers_and_rates": "The barrier is the largest rise in free energy along the path, from the separate reactants, their complex, or any intermediate that is reached before that rise's top. B3LYP-D4, with estimated thermal terms, judges which minima off the path are so reached. But where such a minimum seemed deep enough to raise the barrier, and its way in lay within about 30 kJ/mol of that top, ωB97M-V at 25 °C settles it for all methods. Every method's barrier is along the path that is lowest by ωB97M-V, which needn't be its own lowest. Rates are Eyring's, with no tunnelling or recrossing. The continuum is that of pure water at 25 °C at every temperature, which is a rough stand-in for a hot or concentrated bath, and its own entropy is counted in the energy. Bringing molecules together costs a gas's entropy here, so a barrier from the separate reactants probably grows too fast with temperature, by roughly 15 kJ/mol in 100 K, and these rates give no reliable activation energy."}, "known_errors": "These calculations missed their check against measurements, in every method. On 31 measured rates of molecules in water, ωB97M-V's barriers are 13 kJ/mol (17%) off on average, which is over a hundredfold in rate. It orders 49 of 53 clearly different pairs of molecules' rates rightly, but its differences are about as far off as the measured ones are large. Against 19 etch rates of Si, Ge and their compounds, each taken as one site's barrier, it's 27 kJ/mol (30%) off, and orders only 16 of 21 clear pairs rightly, so it doesn't predict selectivities. Its 22 activation energies are 30 kJ/mol (51%) too low on average. No molecule tested an oxidation, fluoride's attack on Si, or any bond of Si or Ge but Si–O, and nothing tested HfO₂, ZrO₂, a low-k film or any III–V compound but AlN. For metals, ωB97M-V's barriers are 15 kJ/mol (29%) too low on average for eight exchanges on dissolved Al and Ga. Against nine etch rates of metals' oxides they are 44 (54%) too low, and order only 8 of 14 clear pairs rightly. In our own tests, three new searches in place of the one, with an earlier and less thorough way of following them up, moved 102 barriers by 4 kJ/mol (6%) on average, 13 of them by over 10, and by at most 26. Converging and vibrating the structures again in a triple-zeta basis on every atom moved 21 smaller cases' barriers by 1.2 kJ/mol (1.4%) on average, and by at most 4. The forces leave out the grid's response. Adding it, on a finer grid, moved 34 structures' free energies by 0.3 kJ/mol on average (0.4% of a typical barrier), and by at most 3.", "separate_reactants": {"about": "The zero of every level is the cluster alone at 1 mol/L, and the etchant together with its waters at 1 mol/L, each in the continuum. Its metal has taken up no more water there, so the other levels include any that it then binds.", "cluster": {"centre": "Hf2", "centre's_charge": 1.88, "centre's_neighbours": [{"atoms": "Hf2–O7", "group": "O(Si), which leaves", "length_ang": 1.974, "bond_order": 0.85, "charge": -0.94, "hydrogen_bonds_accepted": 0}, {"atoms": "Hf2–O1", "group": "OH", "length_ang": 1.988, "bond_order": 0.88, "charge": -0.87, "hydrogen_bonds_accepted": 0, "angle_from_the_leaving_atom": 110}, {"atoms": "Hf2–O3", "group": "O(Si)", "length_ang": 1.974, "bond_order": 0.84, "charge": -0.94, "hydrogen_bonds_accepted": 0, "angle_from_the_leaving_atom": 108}, {"atoms": "Hf2–O5", "group": "O(Si)", "length_ang": 1.975, "bond_order": 0.85, "charge": -0.94, "hydrogen_bonds_accepted": 0, "angle_from_the_leaving_atom": 110}], "highest_filled_eV": -10.66, "lowest_empty_eV": 0.574}, "etchant_with_its_waters": {"molecules": "H₂O₂ + 3 H₂O", "highest_filled_eV": -10.452}}, "mechanism": "binding first: the metal takes a new group, beside its waters or in place of one, and the bond breaks afterwards", "lowest_path_found": [{"point": "the reactants' complex", "molecules": "HfSi₃H₁₄O₆ + H₂O₂ + H₂O", "free_energy_at_25_C_kJ_per_mol": {"ωB97M-V": -43.5, "PBE0-D3(BJ)": -33.0, "r²SCAN-D4": -45.7, "LC-ωPBE-D3(BJ)": -40.9, "ωB97M-V in C-PCM": -66.3}, "energy_without_thermal_terms_by_ωB97M-V_kJ_per_mol": -114.2, "centre": "Hf2", "centre's_charge": 1.7, "centre's_neighbours": [{"atoms": "Hf2–O7", "group": "O(Si), which leaves", "length_ang": 2.006, "bond_order": 0.8, "charge": -0.94, "hydrogen_bonds_accepted": 0}, {"atoms": "Hf2–O1", "group": "OH", "length_ang": 2.094, "bond_order": 0.62, "charge": -0.84, "hydrogen_bonds_accepted": 1, "angle_from_the_leaving_atom": 98}, {"atoms": "Hf2–O3", "group": "O(Si)", "length_ang": 2.032, "bond_order": 0.73, "charge": -0.96, "hydrogen_bonds_accepted": 0, "angle_from_the_leaving_atom": 97}, {"atoms": "Hf2–O5", "group": "O(Si)", "length_ang": 2.014, "bond_order": 0.77, "charge": -0.95, "hydrogen_bonds_accepted": 0, "angle_from_the_leaving_atom": 97}, {"atoms": "Hf2–O11", "group": "OH₂", "length_ang": 2.282, "bond_order": 0.34, "charge": -0.71, "hydrogen_bonds_accepted": 0, "angle_from_the_leaving_atom": 90}, {"atoms": "Hf2–O13", "group": "OH₂", "length_ang": 2.299, "bond_order": 0.33, "charge": -0.7, "hydrogen_bonds_accepted": 0, "angle_from_the_leaving_atom": 174}]}, {"point": "saddle 1", "what": "Between the two ends of its descents, Hf2–O10 forms and H25 moves from O10 to O13.", "unstable_mode_per_cm": "958i", "that_mode_mostly_changes": ["O13–H25", "O10–H25"], "free_energy_at_25_C_kJ_per_mol": {"ωB97M-V": 2.7, "PBE0-D3(BJ)": 18.1, "r²SCAN-D4": -5.0, "LC-ωPBE-D3(BJ)": 7.2, "ωB97M-V in C-PCM": -16.9}, "energy_without_thermal_terms_by_ωB97M-V_kJ_per_mol": -69.7, "centre": "Hf2", "centre's_charge": 1.7, "centre's_neighbours": [{"atoms": "Hf2–O7", "group": "O(Si), which leaves", "length_ang": 2.067, "bond_order": 0.64, "charge": -0.97, "hydrogen_bonds_accepted": 1}, {"atoms": "Hf2–O1", "group": "OH₂", "length_ang": 2.328, "bond_order": 0.32, "charge": -0.7, "hydrogen_bonds_accepted": 0, "angle_from_the_leaving_atom": 84}, {"atoms": "Hf2–O3", "group": "O(Si)", "length_ang": 2.023, "bond_order": 0.76, "charge": -0.95, "hydrogen_bonds_accepted": 0, "angle_from_the_leaving_atom": 98}, {"atoms": "Hf2–O5", "group": "O(Si)", "length_ang": 2.018, "bond_order": 0.77, "charge": -0.95, "hydrogen_bonds_accepted": 0, "angle_from_the_leaving_atom": 163}, {"atoms": "Hf2–O10", "group": "OH(O)", "length_ang": 2.407, "bond_order": 0.28, "charge": -0.48, "hydrogen_bonds_accepted": 0, "angle_from_the_leaving_atom": 79}, {"atoms": "Hf2–O12", "group": "OH₂", "length_ang": 2.281, "bond_order": 0.37, "charge": -0.68, "hydrogen_bonds_accepted": 0, "angle_from_the_leaving_atom": 92}, {"atoms": "Hf2–O13", "group": "OH", "length_ang": 2.216, "bond_order": 0.45, "charge": -0.81, "hydrogen_bonds_accepted": 1, "angle_from_the_leaving_atom": 88}], "other_changing_bonds": [{"atoms": "O10–H25", "length_ang": 1.195, "bond_order": 0.42}, {"atoms": "O13–H25", "length_ang": 1.225, "bond_order": 0.4}], "other_imaginary_modes_counted_as_real_per_cm": ["6i"]}, {"point": "intermediate 1", "what": "an intermediate with the bond whole, and a new group other than water on the metal", "molecules": "HfSi₃H₁₄O₇ + 2 H₂O", "free_energy_at_25_C_kJ_per_mol": {"ωB97M-V": -46.9, "PBE0-D3(BJ)": -31.1, "r²SCAN-D4": -51.7, "LC-ωPBE-D3(BJ)": -39.3, "ωB97M-V in C-PCM": -63.4}, "energy_without_thermal_terms_by_ωB97M-V_kJ_per_mol": -130.6, "centre": "Hf2", "centre's_charge": 1.67, "centre's_neighbours": [{"atoms": "Hf2–O7", "group": "O(Si), which leaves", "length_ang": 2.028, "bond_order": 0.74, "charge": -0.95, "hydrogen_bonds_accepted": 0}, {"atoms": "Hf2–O1", "group": "OH₂", "length_ang": 2.317, "bond_order": 0.32, "charge": -0.69, "hydrogen_bonds_accepted": 0, "angle_from_the_leaving_atom": 79}, {"atoms": "Hf2–O3", "group": "O(Si)", "length_ang": 2.087, "bond_order": 0.6, "charge": -0.98, "hydrogen_bonds_accepted": 1, "angle_from_the_leaving_atom": 95}, {"atoms": "Hf2–O5", "group": "O(Si)", "length_ang": 2.027, "bond_order": 0.75, "charge": -0.95, "hydrogen_bonds_accepted": 0, "angle_from_the_leaving_atom": 98}, {"atoms": "Hf2–O9", "group": "O(O)", "length_ang": 2.084, "bond_order": 0.61, "charge": -0.52, "hydrogen_bonds_accepted": 0, "angle_from_the_leaving_atom": 86}, {"atoms": "Hf2–O10", "group": "OH(O)", "length_ang": 2.276, "bond_order": 0.32, "charge": -0.4, "hydrogen_bonds_accepted": 0, "angle_from_the_leaving_atom": 125}, {"atoms": "Hf2–O11", "group": "OH₂", "length_ang": 2.325, "bond_order": 0.31, "charge": -0.7, "hydrogen_bonds_accepted": 0, "angle_from_the_leaving_atom": 156}], "imaginary_modes_counted_as_real_per_cm": ["30i"]}, {"point": "saddle 2", "what": "Between the two ends of its descents, Hf2–O10 goes from 2.28 to 2.09 Å, H25 moves from O10 to O12 and H26 moves from O12 to O7.", "unstable_mode_per_cm": "656i", "that_mode_mostly_changes": ["O7–H26", "O12–H26"], "free_energy_at_25_C_kJ_per_mol": {"ωB97M-V": -14.1, "PBE0-D3(BJ)": -5.1, "r²SCAN-D4": -31.9, "LC-ωPBE-D3(BJ)": -10.6, "ωB97M-V in C-PCM": -26.6}, "energy_without_thermal_terms_by_ωB97M-V_kJ_per_mol": -87.3, "centre": "Hf2", "centre's_charge": 1.65, "centre's_neighbours": [{"atoms": "Hf2–O7", "group": "O(Si), which leaves", "length_ang": 2.202, "bond_order": 0.43, "charge": -0.93, "hydrogen_bonds_accepted": 1}, {"atoms": "Hf2–O1", "group": "OH₂", "length_ang": 2.327, "bond_order": 0.31, "charge": -0.69, "hydrogen_bonds_accepted": 0, "angle_from_the_leaving_atom": 80}, {"atoms": "Hf2–O3", "group": "O(Si)", "length_ang": 2.053, "bond_order": 0.69, "charge": -0.97, "hydrogen_bonds_accepted": 0, "angle_from_the_leaving_atom": 90}, {"atoms": "Hf2–O5", "group": "O(Si)", "length_ang": 2.023, "bond_order": 0.76, "charge": -0.95, "hydrogen_bonds_accepted": 0, "angle_from_the_leaving_atom": 165}, {"atoms": "Hf2–O9", "group": "O(O)", "length_ang": 2.057, "bond_order": 0.66, "charge": -0.55, "hydrogen_bonds_accepted": 0, "angle_from_the_leaving_atom": 94}, {"atoms": "Hf2–O10", "group": "O(O)", "length_ang": 2.127, "bond_order": 0.51, "charge": -0.53, "hydrogen_bonds_accepted": 1, "angle_from_the_leaving_atom": 87}, {"atoms": "Hf2–O13", "group": "OH₂", "length_ang": 2.319, "bond_order": 0.32, "charge": -0.7, "hydrogen_bonds_accepted": 0, "angle_from_the_leaving_atom": 81}], "other_changing_bonds": [{"atoms": "O7–H26", "length_ang": 1.26, "bond_order": 0.36}, {"atoms": "O10–H25", "length_ang": 1.457, "bond_order": 0.23}, {"atoms": "O12–H25", "length_ang": 1.061, "bond_order": 0.6}, {"atoms": "O12–H26", "length_ang": 1.168, "bond_order": 0.46}]}, {"point": "intermediate 2", "what": "an intermediate with the bond whole, and a new group other than water on the metal", "molecules": "HfSi₃H₁₄O₇ + 2 H₂O", "free_energy_at_25_C_kJ_per_mol": {"ωB97M-V": -18.7, "PBE0-D3(BJ)": -4.5, "r²SCAN-D4": -27.1, "LC-ωPBE-D3(BJ)": -12.9, "ωB97M-V in C-PCM": -27.5}, "energy_without_thermal_terms_by_ωB97M-V_kJ_per_mol": -100.9, "centre": "Hf2", "centre's_charge": 1.65, "centre's_neighbours": [{"atoms": "Hf2–O7", "group": "OH(Si), which leaves", "length_ang": 2.324, "bond_order": 0.3, "charge": -0.84, "hydrogen_bonds_accepted": 0}, {"atoms": "Hf2–O1", "group": "OH₂", "length_ang": 2.238, "bond_order": 0.39, "charge": -0.7, "hydrogen_bonds_accepted": 0, "angle_from_the_leaving_atom": 79}, {"atoms": "Hf2–O3", "group": "O(Si)", "length_ang": 2.099, "bond_order": 0.59, "charge": -0.98, "hydrogen_bonds_accepted": 1, "angle_from_the_leaving_atom": 84}, {"atoms": "Hf2–O5", "group": "O(Si)", "length_ang": 2.047, "bond_order": 0.69, "charge": -0.96, "hydrogen_bonds_accepted": 0, "angle_from_the_leaving_atom": 78}, {"atoms": "Hf2–O9", "group": "O(O)", "length_ang": 2.041, "bond_order": 0.69, "charge": -0.56, "hydrogen_bonds_accepted": 0, "angle_from_the_leaving_atom": 160}, {"atoms": "Hf2–O10", "group": "O(O)", "length_ang": 2.04, "bond_order": 0.69, "charge": -0.56, "hydrogen_bonds_accepted": 0, "angle_from_the_leaving_atom": 157}, {"atoms": "Hf2–O11", "group": "OH₂", "length_ang": 2.293, "bond_order": 0.33, "charge": -0.68, "hydrogen_bonds_accepted": 0, "angle_from_the_leaving_atom": 78}]}, {"point": "saddle 3", "what": "Between the two ends of its descents, Hf2–O7 breaks.", "unstable_mode_per_cm": "78i", "that_mode_mostly_changes": ["Hf2–O7"], "free_energy_at_25_C_kJ_per_mol": {"ωB97M-V": 9.2, "PBE0-D3(BJ)": 15.1, "r²SCAN-D4": -1.3, "LC-ωPBE-D3(BJ)": 11.4, "ωB97M-V in C-PCM": 2.0}, "energy_without_thermal_terms_by_ωB97M-V_kJ_per_mol": -65.9, "centre": "Hf2", "centre's_charge": 1.69, "centre's_neighbours": [{"atoms": "Hf2–O7", "group": "OH(Si), which leaves", "length_ang": 2.9, "bond_order": 0.09, "charge": -0.87, "hydrogen_bonds_accepted": 1}, {"atoms": "Hf2–O1", "group": "OH₂", "length_ang": 2.257, "bond_order": 0.36, "charge": -0.7, "hydrogen_bonds_accepted": 0, "angle_from_the_leaving_atom": 81}, {"atoms": "Hf2–O3", "group": "O(Si)", "length_ang": 2.017, "bond_order": 0.76, "charge": -0.95, "hydrogen_bonds_accepted": 0, "angle_from_the_leaving_atom": 80}, {"atoms": "Hf2–O5", "group": "O(Si)", "length_ang": 2.058, "bond_order": 0.64, "charge": -0.97, "hydrogen_bonds_accepted": 1, "angle_from_the_leaving_atom": 61}, {"atoms": "Hf2–O9", "group": "O(O)", "length_ang": 2.032, "bond_order": 0.71, "charge": -0.55, "hydrogen_bonds_accepted": 0, "angle_from_the_leaving_atom": 160}, {"atoms": "Hf2–O10", "group": "O(O)", "length_ang": 2.026, "bond_order": 0.72, "charge": -0.55, "hydrogen_bonds_accepted": 0, "angle_from_the_leaving_atom": 154}, {"atoms": "Hf2–O11", "group": "OH₂", "length_ang": 2.249, "bond_order": 0.36, "charge": -0.69, "hydrogen_bonds_accepted": 0, "angle_from_the_leaving_atom": 71}]}, {"point": "the products' complex", "molecules": "HfSi₂H₁₂O₇ + SiH₄O + H₂O", "free_energy_at_25_C_kJ_per_mol": {"ωB97M-V": -24.4, "PBE0-D3(BJ)": -12.6, "r²SCAN-D4": -34.7, "LC-ωPBE-D3(BJ)": -19.1, "ωB97M-V in C-PCM": -37.1}, "energy_without_thermal_terms_by_ωB97M-V_kJ_per_mol": -98.1, "centre": "Hf2", "centre's_charge": 1.65, "centre's_neighbours": [{"atoms": "Hf2–O7", "group": "OH(Si), which leaves", "length_ang": 4.048, "bond_order": 0, "charge": -0.89, "hydrogen_bonds_accepted": 1}, {"atoms": "Hf2–O1", "group": "OH₂", "length_ang": 2.366, "bond_order": 0.28, "charge": -0.69, "hydrogen_bonds_accepted": 0}, {"atoms": "Hf2–O3", "group": "O(Si)", "length_ang": 2.033, "bond_order": 0.71, "charge": -0.96, "hydrogen_bonds_accepted": 0}, {"atoms": "Hf2–O5", "group": "O(Si)", "length_ang": 2.038, "bond_order": 0.71, "charge": -0.97, "hydrogen_bonds_accepted": 0}, {"atoms": "Hf2–O9", "group": "O(O)", "length_ang": 2.067, "bond_order": 0.61, "charge": -0.53, "hydrogen_bonds_accepted": 1}, {"atoms": "Hf2–O10", "group": "O(O)", "length_ang": 2.051, "bond_order": 0.67, "charge": -0.56, "hydrogen_bonds_accepted": 0}, {"atoms": "Hf2–O11", "group": "OH₂", "length_ang": 2.279, "bond_order": 0.35, "charge": -0.68, "hydrogen_bonds_accepted": 0}, {"atoms": "Hf2–O13", "group": "OH₂", "length_ang": 2.264, "bond_order": 0.36, "charge": -0.7, "hydrogen_bonds_accepted": 0}]}], "barrier": {"at_25_C_kJ_per_mol": {"ωB97M-V": 56.1, "PBE0-D3(BJ)": 51.1, "r²SCAN-D4": 50.4, "LC-ωPBE-D3(BJ)": 52.3, "ωB97M-V in C-PCM": 68.3}, "range_over_the_methods_kJ_per_mol": 17.9, "that_range_as_percent_of_ωB97M-V's_barrier": 32, "by_ωB97M-V_it_runs": "from intermediate 1 to saddle 3", "its_parts_by_ωB97M-V_kJ_per_mol": {"energy_in_a_vacuum": 73.8, "the_continuum": -9.1, "zero_point_energy": -6.9, "thermal_enthalpy": -0.2, "minus_T_times_entropy": -1.4}, "the_same_rise_by_the_structures'_B3LYP-D4_kJ_per_mol": 46.8}, "rates": [{"celsius": 25, "barrier_by_ωB97M-V_kJ_per_mol": 56.1, "log10_of_the_rate_per_second_with_1_mol_per_L_of_etchant": {"ωB97M-V": 3.0, "PBE0-D3(BJ)": 3.8, "r²SCAN-D4": 4.0, "LC-ωPBE-D3(BJ)": 3.6, "ωB97M-V in C-PCM": 0.8}}, {"celsius": 80, "barrier_by_ωB97M-V_kJ_per_mol": 56.1, "log10_of_the_rate_per_second_with_1_mol_per_L_of_etchant": {"ωB97M-V": 4.6, "PBE0-D3(BJ)": 5.1, "r²SCAN-D4": 5.4, "LC-ωPBE-D3(BJ)": 5.0, "ωB97M-V in C-PCM": 2.6}}], "another_path": {"mechanism": "binding first: the metal takes a new group, beside its waters or in place of one, and the bond breaks afterwards", "points": ["the reactants' complex", {"point": "saddle 4", "what": "Between the two ends of its descents, Hf2–O10 forms.", "unstable_mode_per_cm": "93i", "that_mode_mostly_changes": ["Hf2–O10"], "free_energy_at_25_C_kJ_per_mol": {"ωB97M-V": -12.5, "PBE0-D3(BJ)": 4.7, "r²SCAN-D4": -13.0, "LC-ωPBE-D3(BJ)": -7.1, "ωB97M-V in C-PCM": -27.5}, "energy_without_thermal_terms_by_ωB97M-V_kJ_per_mol": -90.5, "centre": "Hf2", "centre's_charge": 1.7, "centre's_neighbours": [{"atoms": "Hf2–O7", "group": "O(Si), which leaves", "length_ang": 2.081, "bond_order": 0.6, "charge": -0.98, "hydrogen_bonds_accepted": 1}, {"atoms": "Hf2–O1", "group": "OH₂", "length_ang": 2.342, "bond_order": 0.3, "charge": -0.68, "hydrogen_bonds_accepted": 0, "angle_from_the_leaving_atom": 79}, {"atoms": "Hf2–O3", "group": "O(Si)", "length_ang": 2.018, "bond_order": 0.77, "charge": -0.94, "hydrogen_bonds_accepted": 0, "angle_from_the_leaving_atom": 160}, {"atoms": "Hf2–O5", "group": "O(Si)", "length_ang": 2.002, "bond_order": 0.8, "charge": -0.93, "hydrogen_bonds_accepted": 0, "angle_from_the_leaving_atom": 96}, {"atoms": "Hf2–O10", "group": "OH(O)", "length_ang": 3.005, "bond_order": 0.1, "charge": -0.43, "hydrogen_bonds_accepted": 0, "angle_from_the_leaving_atom": 88}, {"atoms": "Hf2–O12", "group": "OH₂", "length_ang": 2.349, "bond_order": 0.29, "charge": -0.69, "hydrogen_bonds_accepted": 0, "angle_from_the_leaving_atom": 87}, {"atoms": "Hf2–O13", "group": "OH", "length_ang": 2.047, "bond_order": 0.73, "charge": -0.83, "hydrogen_bonds_accepted": 1, "angle_from_the_leaving_atom": 94}]}, {"point": "intermediate 3", "what": "an intermediate with the bond whole, and a new group other than water on the metal", "molecules": "HfSi₃H₁₄O₇ + 2 H₂O", "free_energy_at_25_C_kJ_per_mol": {"ωB97M-V": -33.2, "PBE0-D3(BJ)": -23.0, "r²SCAN-D4": -37.0, "LC-ωPBE-D3(BJ)": -29.7, "ωB97M-V in C-PCM": -54.7}, "energy_without_thermal_terms_by_ωB97M-V_kJ_per_mol": -108.0, "centre": "Hf2", "centre's_charge": 1.71, "centre's_neighbours": [{"atoms": "Hf2–O7", "group": "O(Si), which leaves", "length_ang": 1.991, "bond_order": 0.82, "charge": -0.93, "hydrogen_bonds_accepted": 0}, {"atoms": "Hf2–O1", "group": "OH", "length_ang": 2.064, "bond_order": 0.7, "charge": -0.85, "hydrogen_bonds_accepted": 1, "angle_from_the_leaving_atom": 103}, {"atoms": "Hf2–O3", "group": "O(Si)", "length_ang": 2.079, "bond_order": 0.61, "charge": -0.97, "hydrogen_bonds_accepted": 1, "angle_from_the_leaving_atom": 97}, {"atoms": "Hf2–O5", "group": "O(Si)", "length_ang": 1.998, "bond_order": 0.82, "charge": -0.93, "hydrogen_bonds_accepted": 0, "angle_from_the_leaving_atom": 99}, {"atoms": "Hf2–O9", "group": "OH(O)", "length_ang": 2.36, "bond_order": 0.29, "charge": -0.38, "hydrogen_bonds_accepted": 0, "angle_from_the_leaving_atom": 172}, {"atoms": "Hf2–O13", "group": "OH₂", "length_ang": 2.301, "bond_order": 0.33, "charge": -0.7, "hydrogen_bonds_accepted": 0, "angle_from_the_leaving_atom": 89}]}, {"point": "saddle 5", "what": "Between the two ends of its descents, H25 moves from O10 to O12 and H26 moves from O12 to O7.", "unstable_mode_per_cm": "778i", "that_mode_mostly_changes": ["O7–H26", "O12–H26", "O10–H25"], "free_energy_at_25_C_kJ_per_mol": {"ωB97M-V": 0.9, "PBE0-D3(BJ)": 6.0, "r²SCAN-D4": -12.1, "LC-ωPBE-D3(BJ)": -1.7, "ωB97M-V in C-PCM": -13.5}, "energy_without_thermal_terms_by_ωB97M-V_kJ_per_mol": -60.0, "centre": "Hf2", "centre's_charge": 1.7, "centre's_neighbours": [{"atoms": "Hf2–O7", "group": "O(Si), which leaves", "length_ang": 2.204, "bond_order": 0.42, "charge": -0.94, "hydrogen_bonds_accepted": 1}, {"atoms": "Hf2–O1", "group": "OH₂", "length_ang": 2.241, "bond_order": 0.39, "charge": -0.7, "hydrogen_bonds_accepted": 0, "angle_from_the_leaving_atom": 80}, {"atoms": "Hf2–O3", "group": "O(Si)", "length_ang": 2.001, "bond_order": 0.8, "charge": -0.93, "hydrogen_bonds_accepted": 0, "angle_from_the_leaving_atom": 87}, {"atoms": "Hf2–O5", "group": "O(Si)", "length_ang": 2.039, "bond_order": 0.7, "charge": -0.95, "hydrogen_bonds_accepted": 1, "angle_from_the_leaving_atom": 91}, {"atoms": "Hf2–O10", "group": "O(O)", "length_ang": 2.24, "bond_order": 0.41, "charge": -0.5, "hydrogen_bonds_accepted": 1, "angle_from_the_leaving_atom": 83}, {"atoms": "Hf2–O13", "group": "OH", "length_ang": 2.011, "bond_order": 0.85, "charge": -0.86, "hydrogen_bonds_accepted": 0, "angle_from_the_leaving_atom": 167}], "other_changing_bonds": [{"atoms": "O7–H26", "length_ang": 1.268, "bond_order": 0.35}, {"atoms": "O10–H25", "length_ang": 1.369, "bond_order": 0.28}, {"atoms": "O12–H25", "length_ang": 1.096, "bond_order": 0.55}, {"atoms": "O12–H26", "length_ang": 1.157, "bond_order": 0.47}]}, {"point": "intermediate 4", "what": "an intermediate with the bond whole, and a new group other than water on the metal", "molecules": "HfSi₃H₁₄O₇ + 2 H₂O", "free_energy_at_25_C_kJ_per_mol": {"ωB97M-V": -22.3, "PBE0-D3(BJ)": -7.7, "r²SCAN-D4": -28.7, "LC-ωPBE-D3(BJ)": -17.0, "ωB97M-V in C-PCM": -44.5}, "energy_without_thermal_terms_by_ωB97M-V_kJ_per_mol": -97.3, "centre": "Hf2", "centre's_charge": 1.69, "centre's_neighbours": [{"atoms": "Hf2–O7", "group": "OH(Si), which leaves", "length_ang": 2.301, "bond_order": 0.32, "charge": -0.84, "hydrogen_bonds_accepted": 0}, {"atoms": "Hf2–O1", "group": "OH", "length_ang": 2.116, "bond_order": 0.58, "charge": -0.85, "hydrogen_bonds_accepted": 2, "angle_from_the_leaving_atom": 82}, {"atoms": "Hf2–O3", "group": "O(Si)", "length_ang": 2.032, "bond_order": 0.71, "charge": -0.95, "hydrogen_bonds_accepted": 0, "angle_from_the_leaving_atom": 79}, {"atoms": "Hf2–O5", "group": "O(Si)", "length_ang": 2.016, "bond_order": 0.77, "charge": -0.94, "hydrogen_bonds_accepted": 0, "angle_from_the_leaving_atom": 153}, {"atoms": "Hf2–O9", "group": "O(O)", "length_ang": 2.084, "bond_order": 0.6, "charge": -0.52, "hydrogen_bonds_accepted": 0, "angle_from_the_leaving_atom": 120}, {"atoms": "Hf2–O10", "group": "OH(O)", "length_ang": 2.271, "bond_order": 0.32, "charge": -0.4, "hydrogen_bonds_accepted": 0, "angle_from_the_leaving_atom": 81}, {"atoms": "Hf2–O11", "group": "OH₂", "length_ang": 2.324, "bond_order": 0.31, "charge": -0.68, "hydrogen_bonds_accepted": 0, "angle_from_the_leaving_atom": 75}], "imaginary_modes_counted_as_real_per_cm": ["27i", "12i"]}, {"point": "saddle 6", "what": "Between the two ends of its descents, Hf2–O7 breaks.", "unstable_mode_per_cm": "72i", "that_mode_mostly_changes": ["Hf2–O7"], "free_energy_at_25_C_kJ_per_mol": {"ωB97M-V": 10.1, "PBE0-D3(BJ)": 21.1, "r²SCAN-D4": 6.4, "LC-ωPBE-D3(BJ)": 15.1, "ωB97M-V in C-PCM": 0.3}, "energy_without_thermal_terms_by_ωB97M-V_kJ_per_mol": -67.0, "centre": "Hf2", "centre's_charge": 1.71, "centre's_neighbours": [{"atoms": "Hf2–O7", "group": "OH(Si), which leaves", "length_ang": 3.181, "bond_order": 0.05, "charge": -0.86, "hydrogen_bonds_accepted": 1}, {"atoms": "Hf2–O1", "group": "OH₂", "length_ang": 2.288, "bond_order": 0.33, "charge": -0.73, "hydrogen_bonds_accepted": 0, "angle_from_the_leaving_atom": 89}, {"atoms": "Hf2–O3", "group": "O(Si)", "length_ang": 2.004, "bond_order": 0.79, "charge": -0.94, "hydrogen_bonds_accepted": 0, "angle_from_the_leaving_atom": 73}, {"atoms": "Hf2–O5", "group": "O(Si)", "length_ang": 2.015, "bond_order": 0.77, "charge": -0.95, "hydrogen_bonds_accepted": 0, "angle_from_the_leaving_atom": 82}, {"atoms": "Hf2–O9", "group": "OH(O)", "length_ang": 2.32, "bond_order": 0.27, "charge": -0.41, "hydrogen_bonds_accepted": 0, "angle_from_the_leaving_atom": 98}, {"atoms": "Hf2–O10", "group": "O(O)", "length_ang": 2.105, "bond_order": 0.54, "charge": -0.55, "hydrogen_bonds_accepted": 0, "angle_from_the_leaving_atom": 59}, {"atoms": "Hf2–O13", "group": "OH", "length_ang": 2.006, "bond_order": 0.86, "charge": -0.86, "hydrogen_bonds_accepted": 0, "angle_from_the_leaving_atom": 174}]}, "the products' complex"], "barrier_at_25_C_kJ_per_mol": {"ωB97M-V": 57.0, "PBE0-D3(BJ)": 54.0, "r²SCAN-D4": 58.2, "LC-ωPBE-D3(BJ)": 55.9, "ωB97M-V in C-PCM": 66.6}}, "net_reaction": {"about": "That bond's reaction with the neutral reagent, between separate molecules in the continuum with no explicit water, each at 1 mol/L but for water, which is pure. Against eight measured equilibria, ωB97M-V's net reactions are 28 kJ/mol (109%) too favourable for the four in which HF replaces a borate's OH, and 6 (47%) off on average for the rest.", "smiles": "OO + [OH][Hf]([O][SiH3])([O][SiH3])[O][SiH3] >> O[O][Hf]([OH])([O][SiH3])[O][SiH3] + O[SiH3]", "free_energy_at_25_C_kJ_per_mol": {"ωB97M-V": 12.3, "PBE0-D3(BJ)": 15.6, "r²SCAN-D4": 6.6, "LC-ωPBE-D3(BJ)": 18.0, "CCSD(T)": 10.5, "ωB97M-V in C-PCM": 11.5}, "energy_without_thermal_terms_by_ωB97M-V_kJ_per_mol": 12.7}, "other_saddles_or_held_points": {"about": "These are the structures' own B3LYP-D4 energies, with no thermal terms, above the reactants' complex. None is on the paths above.", "list": [{"between": ["intermediate 3", "intermediate 1"], "is_a_saddle": true, "energy_kJ_per_mol": 31.7, "changing_bonds_ang": ["O–H 1.09", "O–H 1.38", "O–H 1.30", "O–H 1.14"]}, {"between": ["the reactants' complex", "an intermediate with the bond whole, and a new group other than water on the metal"], "is_a_saddle": true, "energy_kJ_per_mol": 44.2, "changing_bonds_ang": ["Hf–O 3.06"]}, {"between": ["the products' complex", "an intermediate with the bond whole, and a new group other than water on the metal"], "is_a_saddle": true, "energy_kJ_per_mol": 61.1, "changing_bonds_ang": ["Hf–O 3.28"]}, {"between": ["the products' complex", "intermediate 1"], "is_a_saddle": true, "energy_kJ_per_mol": 72.0, "changing_bonds_ang": ["O–H 1.12", "Hf–O 3.09", "O–H 1.31"]}]}, "starts_in_the_search": 7131, "series": ["M(OSiH₃)₂(OH)–OSiH₃, in which what changes is the element M", "Hf(OSiH₃)₂(OH)–OSiH₃ with each etchant"], "structures_ang": {"the separate cluster": ["O -0.761 1.663 2.297", "Hf -0.281 0.534 0.733", "O -0.406 1.582 -0.936", "Si -0.397 2.247 -2.426", "O -1.557 -0.973 0.693", "Si -2.370 -2.359 0.408", "O 1.567 -0.136 0.908", "Si 3.041 -0.835 0.879", "H -0.296 2.467 2.571", "H 0.920 2.038 -3.082", "H -1.450 1.631 -3.275", "H -0.655 3.708 -2.338", "H -1.476 -3.373 -0.212", "H -2.900 -2.913 1.681", "H -3.511 -2.110 -0.511", "H 3.834 -0.413 2.063", "H 3.779 -0.439 -0.350", "H 2.916 -2.316 0.897"], "the reactants' complex": ["O 1.712 0.239 -1.291", "Hf 0.242 0.381 0.194", "O -1.296 -0.144 1.414", "Si -2.795 -0.426 1.958", "O -0.681 2.003 -0.564", "Si -2.014 2.918 -0.724", "O 1.339 1.347 1.568", "Si 1.497 2.230 2.924", "O 0.592 -1.730 -3.469", "O 1.952 -1.608 -3.008", "O 1.118 -1.613 0.872", "O 1.922 -3.392 -0.909", "O -0.878 -0.929 -1.327", "H 2.353 0.959 -1.381", "H -3.243 0.646 2.889", "H -2.861 -1.719 2.697", "H -3.779 -0.498 0.841", "H -2.690 2.654 -2.024", "H -1.667 4.364 -0.675", "H -2.993 2.643 0.364", "H 0.776 1.597 4.063", "H 2.931 2.356 3.300", "H 0.947 3.600 2.737", "H -0.407 -1.233 -2.143", "H 2.017 -2.854 -1.731", "H 2.805 -3.754 -0.734", "H 1.892 -0.821 -2.334", "H 0.563 -1.143 -4.247", "H 1.447 -2.298 0.213", "H 0.597 -2.095 1.533", "H -1.399 -1.681 -1.005"], "saddle 1": ["O 1.531 -0.849 -1.273", "Hf -0.410 -0.110 -0.223", "O -1.506 1.501 0.324", "Si -2.724 2.013 1.270", "O -1.261 -0.498 -2.011", "Si -1.612 -1.344 -3.352", "O 0.712 -0.279 1.505", "Si 1.394 0.541 2.735", "O 0.665 -2.935 1.031", "O -0.259 -2.501 0.002", "O 3.407 1.011 -0.621", "O 0.810 1.691 -0.912", "O -2.021 -1.228 0.810", "H 1.690 -1.788 -1.084", "H -4.033 1.459 0.827", "H -2.820 3.497 1.219", "H -2.522 1.620 2.692", "H -2.095 -0.440 -4.431", "H -2.678 -2.350 -3.087", "H -0.418 -2.071 -3.865", "H 1.368 -0.269 3.982", "H 2.817 0.866 2.430", "H 0.682 1.822 2.995", "H 0.901 -2.070 1.450", "H -1.284 -2.160 0.514", "H 1.794 1.663 -0.811", "H 3.763 1.035 0.282", "H 4.134 1.292 -1.200", "H 2.362 -0.367 -1.049", "H 0.492 2.516 -0.512", "H -2.879 -1.269 0.364"], "intermediate 1": ["O -0.044 1.666 0.399", "Hf 0.436 -0.589 0.177", "O -0.367 -0.348 -1.733", "Si -0.753 0.866 -2.749", "O 0.671 -0.636 2.190", "Si 0.509 -0.220 3.748", "O 2.223 0.248 -0.291", "Si 3.310 0.658 -1.423", "O 1.348 -2.416 -0.241", "O -0.022 -2.818 0.120", "O -1.820 -0.623 0.740", "O -2.310 1.793 1.888", "O -1.095 -2.911 -2.279", "H 0.701 2.224 0.673", "H -1.044 0.318 -4.103", "H -1.962 1.607 -2.293", "H 0.358 1.846 -2.883", "H 0.698 -1.401 4.636", "H 1.513 0.808 4.139", "H -0.842 0.343 4.029", "H 3.352 2.134 -1.619", "H 2.998 0.036 -2.740", "H 4.677 0.219 -1.027", "H -0.443 -3.042 -0.770", "H -0.813 1.901 0.972", "H -2.408 -0.774 -0.016", "H -2.157 0.189 1.191", "H -3.066 2.355 1.654", "H -2.244 1.825 2.856", "H -0.543 -3.311 -2.968", "H -0.860 -1.948 -2.276"], "saddle 2": ["O -0.736 -1.474 0.229", "Hf 0.466 0.399 -0.448", "O -1.016 0.292 -1.864", "Si -2.033 1.226 -2.712", "O 1.766 -0.845 -1.374", "Si 2.364 -2.305 -1.750", "O -0.943 1.345 0.954", "Si -2.424 0.918 1.535", "O 0.991 2.182 -1.331", "O 1.779 2.031 -0.075", "O 0.893 -2.868 1.893", "O 0.363 3.282 1.536", "O 1.473 -0.234 1.543", "H 0.621 -3.253 2.741", "H -1.368 1.840 -3.897", "H -2.588 2.339 -1.890", "H -3.185 0.427 -3.216", "H 1.395 -3.096 -2.560", "H 3.618 -2.174 -2.541", "H 2.680 -3.098 -0.528", "H -2.313 -0.099 2.612", "H -3.282 0.379 0.453", "H -3.071 2.130 2.103", "H 1.415 -1.188 1.794", "H 1.094 2.911 0.864", "H -0.388 2.410 1.337", "H -0.284 -2.145 0.794", "H -1.203 -1.949 -0.476", "H 1.507 -3.507 1.495", "H 0.003 4.103 1.161", "H 2.406 0.019 1.619"], "intermediate 2": ["O -1.698 -1.291 0.237", "Hf 0.406 -0.912 -0.427", "O 1.035 -0.889 1.575", "Si 2.089 -1.761 2.464", "O -0.275 -0.312 -2.262", "Si -0.137 -0.074 -3.858", "O -0.315 1.252 0.018", "Si -1.178 2.288 -0.983", "O 0.340 -2.936 -0.681", "O 1.687 -2.384 -1.022", "O 2.307 0.301 -0.842", "O -2.765 0.223 2.111", "O -0.242 1.203 2.626", "H -1.949 -2.208 0.428", "H 3.485 -1.607 1.968", "H 2.056 -1.302 3.880", "H 1.757 -3.212 2.443", "H -1.256 0.764 -4.371", "H 1.137 0.620 -4.200", "H -0.160 -1.364 -4.604", "H -1.509 3.477 -0.163", "H -0.326 2.682 -2.123", "H -2.422 1.644 -1.453", "H -0.308 1.444 1.003", "H -2.133 -0.711 0.937", "H 2.206 1.260 -0.963", "H 2.875 -0.005 -1.568", "H -1.967 0.691 2.446", "H -3.334 0.919 1.746", "H 0.271 1.793 3.199", "H 0.323 0.406 2.435"], "saddle 3": ["O -1.399 -2.123 0.984", "Hf 0.479 -1.388 -0.031", "O 1.219 -0.957 1.795", "Si 1.271 -0.266 3.263", "O -0.799 -0.637 -1.459", "Si -1.505 -0.725 -2.925", "O -0.811 1.164 0.450", "Si 0.013 2.612 0.532", "O 0.700 -3.386 -0.328", "O 1.821 -2.602 -0.941", "O 1.827 0.266 -0.742", "O -2.642 -0.064 2.063", "O 1.805 1.166 -3.228", "H -1.285 -2.867 1.596", "H 0.109 0.634 3.492", "H 1.258 -1.303 4.332", "H 2.512 0.541 3.427", "H -2.741 -1.551 -2.873", "H -1.879 0.636 -3.397", "H -0.589 -1.328 -3.930", "H 1.217 2.437 1.372", "H 0.380 3.067 -0.828", "H -0.876 3.613 1.172", "H 1.058 1.766 -3.387", "H -1.925 -1.419 1.472", "H 1.815 0.577 -1.694", "H 2.746 0.292 -0.437", "H -2.025 0.536 1.583", "H -2.430 0.056 3.002", "H -1.038 0.779 -0.432", "H 1.715 0.474 -3.903"], "the products' complex": ["O -2.492 0.890 -0.142", "Hf -0.425 0.463 -1.210", "O -0.759 -1.353 -0.360", "Si -0.905 -2.591 0.672", "O -0.586 2.465 -1.555", "Si -1.004 4.021 -1.390", "O 1.964 -0.856 1.780", "Si 2.084 -1.581 3.262", "O 1.580 0.264 -1.673", "O 0.707 -0.117 -2.819", "O -2.023 0.009 -2.771", "O 2.814 -1.773 -0.522", "O 0.373 1.017 0.835", "H -2.720 1.796 0.120", "H 0.259 -3.516 0.583", "H -1.007 -2.127 2.084", "H -2.130 -3.386 0.375", "H -1.319 4.640 -2.708", "H 0.089 4.816 -0.764", "H -2.214 4.159 -0.526", "H 3.468 -1.476 3.791", "H 1.713 -3.015 3.186", "H 1.154 -0.860 4.161", "H -2.918 0.352 -2.609", "H 2.337 -1.284 0.947", "H 0.981 0.334 1.246", "H -1.821 0.184 -3.705", "H -2.735 0.326 0.610", "H 2.331 -1.063 -1.042", "H 0.836 1.868 0.889", "H 2.368 -2.605 -0.743"], "saddle 4": ["O 1.244 -0.336 -1.841", "Hf -0.275 0.288 -0.172", "O -1.444 0.623 -1.782", "Si -2.130 0.616 -3.251", "O -0.818 1.765 1.067", "Si -1.404 2.377 2.452", "O 1.344 -0.348 0.971", "Si 2.224 0.210 2.225", "O -1.478 -3.155 -0.595", "O -0.437 -2.480 -1.330", "O 1.773 -2.908 0.130", "O 1.036 2.132 -0.806", "O -1.606 -0.967 0.747", "H 0.892 -0.812 -2.611", "H -2.442 2.001 -3.700", "H -3.401 -0.159 -3.245", "H -1.226 0.001 -4.264", "H -2.527 3.315 2.176", "H -0.350 3.127 3.188", "H -1.912 1.300 3.346", "H 1.379 0.412 3.434", "H 3.296 -0.762 2.569", "H 2.866 1.513 1.900", "H -1.706 -2.420 0.057", "H 0.390 -2.748 -0.838", "H 1.876 1.974 -1.265", "H 2.012 -0.848 -1.539", "H 1.645 -3.531 0.862", "H 1.676 -2.007 0.530", "H 1.208 2.800 -0.124", "H -1.707 -0.970 1.709"], "intermediate 3": ["O 1.607 1.512 0.946", "Hf 0.464 0.280 -0.252", "O -0.965 -1.189 -0.599", "Si -2.076 -1.661 -1.696", "O 1.947 -0.733 -1.129", "Si 2.512 -2.011 -1.964", "O -0.034 1.474 -1.765", "Si -0.916 2.180 -2.935", "O 0.715 -1.158 1.603", "O 0.050 -2.431 1.473", "O -0.137 -0.258 3.872", "O 0.111 2.292 2.979", "O -1.269 1.165 0.976", "H 2.526 1.282 1.146", "H -2.189 -3.144 -1.710", "H -3.417 -1.100 -1.376", "H -1.706 -1.209 -3.065", "H 3.165 -1.565 -3.224", "H 3.518 -2.760 -1.163", "H 1.409 -2.946 -2.317", "H -0.529 1.661 -4.274", "H -2.368 1.919 -2.738", "H -0.703 3.653 -2.930", "H 0.382 -0.808 2.502", "H -0.527 -2.232 0.685", "H 0.449 -0.504 4.605", "H -0.039 0.718 3.768", "H 0.822 2.145 2.289", "H 0.162 3.216 3.265", "H -1.972 0.551 1.240", "H -0.992 1.662 1.788"], "saddle 5": ["O 1.251 1.008 -1.876", "Hf -0.611 0.317 -0.838", "O -0.936 1.931 0.299", "Si -1.512 3.140 1.221", "O -2.017 -0.858 0.058", "Si -2.827 -1.083 1.457", "O 0.908 -0.273 0.646", "Si 1.306 0.388 2.101", "O -1.042 -2.674 -1.698", "O -0.048 -1.622 -1.808", "O 3.570 -0.178 -1.457", "O 1.872 -2.196 -0.421", "O -1.638 0.939 -2.451", "H 1.184 1.249 -2.813", "H -1.334 2.843 2.667", "H -2.962 3.359 0.970", "H -0.794 4.409 0.922", "H -3.085 0.214 2.138", "H -2.050 -1.947 2.386", "H -4.133 -1.743 1.193", "H 0.141 0.377 3.020", "H 2.397 -0.422 2.702", "H 1.778 1.786 1.946", "H -1.635 -2.304 -1.000", "H 1.040 -2.099 -1.130", "H 1.494 -1.318 0.230", "H 2.152 0.580 -1.738", "H 3.271 -1.059 -1.156", "H 4.074 -0.342 -2.269", "H 1.794 -3.036 0.061", "H -1.608 0.614 -3.360"], "intermediate 4": ["O -0.091 -0.117 -2.265", "Hf 0.521 0.012 -0.243", "O 0.456 0.226 1.777", "Si 0.840 -0.003 3.335", "O 2.112 -1.221 -0.336", "Si 3.512 -1.787 0.262", "O -1.713 0.458 0.081", "Si -2.502 0.849 1.508", "O 1.865 1.567 -0.589", "O 0.579 2.273 -0.446", "O -0.479 -2.066 0.048", "O -0.013 2.470 -3.001", "O -2.733 0.076 -2.263", "H -0.909 2.789 -3.188", "H 0.749 -1.442 3.710", "H -0.082 0.755 4.224", "H 2.227 0.456 3.624", "H 3.453 -1.903 1.746", "H 4.651 -0.891 -0.079", "H 3.811 -3.135 -0.292", "H -3.919 1.092 1.143", "H -2.422 -0.272 2.467", "H -1.911 2.073 2.084", "H -2.262 0.327 -0.763", "H 0.383 -0.727 -2.849", "H -1.405 -2.168 -0.226", "H 0.001 -2.826 -0.316", "H -0.096 1.481 -2.917", "H 0.339 2.527 -1.395", "H -1.774 -0.101 -2.479", "H -3.187 -0.774 -2.360"], "saddle 6": ["O 1.122 -1.176 1.651", "Hf 0.972 0.672 0.311", "O -0.647 1.062 1.427", "Si -1.874 0.910 2.477", "O 0.615 2.108 -1.057", "Si 0.177 2.670 -2.515", "O -1.528 -0.668 -1.129", "Si -2.890 0.230 -1.488", "O 2.633 -0.346 -0.948", "O 1.247 -0.771 -1.196", "O 3.372 -2.414 0.612", "O -1.087 -2.493 0.930", "O 2.412 1.585 1.366", "H 0.317 -1.746 1.496", "H -1.511 0.016 3.610", "H -2.250 2.236 3.039", "H -3.077 0.338 1.814", "H -0.725 3.846 -2.384", "H -0.546 1.629 -3.299", "H 1.366 3.090 -3.307", "H -3.984 -0.335 -0.672", "H -3.197 0.111 -2.933", "H -2.684 1.654 -1.137", "H -0.867 -0.810 -1.827", "H 4.228 -2.382 1.069", "H 3.026 -1.121 -0.457", "H 3.309 -3.309 0.241", "H 1.902 -1.733 1.424", "H -1.839 -2.495 1.542", "H 3.348 1.515 1.134", "H -1.339 -1.875 0.207"]}, "run_times": ["search by a learned potential (OrbMol-v2) plus a model of solvation (31 atoms): 741 s on 32 vCPUs (AMD EPYC).", "convergence of saddles, with the descents to their ends, by B3LYP-D4 in C-PCM water, in PySCF, 14 runs (31 atoms): 570 to 1,720 s each on 16 vCPUs (AMD EPYC, Intel Xeon).", "relaxation of the lowest candidates by B3LYP-D4 in C-PCM water, in PySCF, 10 runs (31 atoms): 364 to 1,404 s each on 16 vCPUs (AMD EPYC, Intel Xeon).", "search by a learned potential (OrbMol-v2) plus a model of solvation, 6 runs (13 to 31 atoms): 121 to 2,529 s each on 16 vCPUs (AMD EPYC, Intel Xeon).", "vibrations by B3LYP-D4 in C-PCM water, in PySCF, 18 runs (31 atoms): 763 to 1,787 s each on 32 vCPUs (AMD EPYC, Intel Xeon).", "def2-TZVPD single points in PySCF, in four functionals in SMD water, and in ωB97M-V also in C-PCM and a vacuum, 23 runs (31 atoms): 713 to 1,548 s each on 8 vCPUs (AMD EPYC, Intel Xeon).", "relaxation of the lowest candidates by B3LYP-D4 in C-PCM water, in PySCF, 2 runs (16 to 18 atoms): 235 to 593 s each on 8 vCPUs (AMD EPYC, Intel Xeon).", "vibrations by B3LYP-D4 in C-PCM water, in PySCF, 2 runs (16 to 18 atoms): 305 to 364 s each on 16 vCPUs (AMD EPYC, Intel Xeon).", "relaxation of the lowest candidates by B3LYP-D4 in C-PCM water, in PySCF, 3 runs (4 to 13 atoms): 17 to 130 s each on 4 vCPUs (AMD EPYC).", "vibrations by B3LYP-D4 in C-PCM water, in PySCF, 3 runs (4 to 13 atoms): 13 to 184 s each on 4 vCPUs (AMD EPYC, Intel Xeon).", "search by a learned potential (OrbMol-v2) plus a model of solvation, 2 runs (4 to 6 atoms): 18 to 60 s each on 4 vCPUs (AMD EPYC).", "def2-TZVPD single points in PySCF, in four functionals in SMD water, and in ωB97M-V also in C-PCM and a vacuum, 5 runs (4 to 18 atoms): 22 to 755 s each on 4 vCPUs (AMD EPYC, Intel Xeon)."]}